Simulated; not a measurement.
{"formula": "RhO(OH)", "space_group": "Pmn2_1", "property": "lattice thermal conductivity", "of": {"temperature_K": 600}, "method": {"name": "the phonons' Boltzmann equation with three-phonon, four-phonon and isotope scattering, and wave-like tunnelling between branches, on forces from r²SCAN", "program": "The DFT code, phono3py 4.13 and FourPhonon 1.3, with our own scripts for the force constants", "known_error": "In our test of r²SCAN near 300 K on 44 crystals that are bonded in three dimensions, it lay typically 13% above single crystals' measured values and 50% above polycrystals', and one in ten was off by a factor of 2. None of those was a metal or a magnet, or held hydrogen."}, "notes": ["The conductivity is a mean over directions, for the perfect lattice as it is at 0 K, whether or not that survives to this temperature.", "The force constants were fitted to the forces in 178 randomly displaced supercells, with Born charges found by perturbation theory with r²SCAN.", "The strongest bonds set the cubic forces' share, which says little of a loosely held atom.", "The carriers' medians are weighted by the heat that each mode carries, and that of the free path needn't be the product of the other two. These medians follow whichever modes still carry the heat, so more scattering can raise them.", "Branches are counted from the lowest at each wavevector.", "The phonons' mesh has 1,485 wavevectors, and a listed mode's share of the heat is that of all its equivalent wavevectors together. The modes nearest Γ also stand for the longer waves that the mesh misses, so their shares, and those of the lowest frequencies, depend on the mesh.", "Tunnelling between branches is in the conductivity, and is left out of the shares of the heat and of the medians.", "The grains' walls are taken to scatter every phonon. The values by axis within one grain include tunnelling.", "The crystal is taken as perfectly ordered, and any mixing of its elements on one kind of site, as in a solid solution, would usually lower the conductivity, and greatly if their masses differ widely.", "Hydrogen's zero-point motion is large, and its effect on the force constants is left out. In our test, r²SCAN gave LiH 1.5 times its measured conductivity, and NaH 3 times a pressed pellet's.", "An element's sites are numbered in the order in which the structure lists them.", "Wavevectors q are in the reciprocal axes of the conventional cell.", "The remaining notes are on the crystal's structure and ground state.", "In our tests on compounds of Rh, Ir, Pd, Pt or Au with oxygen or a halogen, the gap in r²SCAN was typically 30 to 50% narrower than HSE06's, which may itself be too wide."], "values": {"conductivity_W_per_m_K": 40, "conductivity_by_axis_W_per_m_K": {"a": 57, "b": 34, "c": 29}, "isotopically_pure_conductivity_W_per_m_K": 40, "conductivity_in_100_nm_grains_W_per_m_K": 25, "conductivity_by_axis_within_one_100_nm_grain_W_per_m_K": {"a": 35, "b": 20, "c": 18}, "frequency_below_which_heat_is_carried_in_100_nm_grains_cm-1": {"50%": 156, "90%": 255}, "percent_of_heat_by_the_lowest_three_branches_in_100_nm_grains": 75, "lattice_thermal_diffusivity_mm2_per_s": 10, "isochoric_heat_capacity_MJ_per_m3_K": 3.87, "heat_carriers": {"median_free_path_nm": 54, "median_speed_km_per_s": 3.8, "median_lifetime_ps": 14, "percent_of_heat_capacity_that_carries_half_the_heat": 3.3}, "frequency_below_which_heat_is_carried_cm-1": {"50%": 134, "90%": 222}, "percent_of_heat_by_frequency_cm-1": {"0 to 50": 9, "50 to 100": 22, "100 to 150": 27, "150 to 200": 26, "200 to 250": 9, "250 to 300": 3, "over 300": 4}, "percent_of_heat_by_branch": {"1": 31, "2": 27, "3": 25, "4": 7, "5": 4, "6": 2, "7 to 24": 4}, "modes_that_carry_the_most_heat": [{"branch": 3, "at": "q = (1/15, 0, 0)", "equivalent_wavevectors": 2, "frequency_cm-1": 53, "speed_km_per_s": 7.3, "lifetime_ps": 99, "percent_of_heat": 2.1}, {"branch": 3, "at": "q = (0, 1/9, 0)", "equivalent_wavevectors": 2, "frequency_cm-1": 54, "speed_km_per_s": 7.0, "lifetime_ps": 58, "percent_of_heat": 1.2}, {"branch": 3, "at": "q = (1/15, 0, 1/11)", "equivalent_wavevectors": 4, "frequency_cm-1": 70, "speed_km_per_s": 6.8, "lifetime_ps": 38, "percent_of_heat": 1.2}, {"branch": 2, "at": "q = (1/15, 0, 0)", "equivalent_wavevectors": 2, "frequency_cm-1": 29, "speed_km_per_s": 4.2, "lifetime_ps": 160, "percent_of_heat": 1.1}, {"branch": 3, "at": "q = (1/15, 1/9, 1/11)", "equivalent_wavevectors": 8, "frequency_cm-1": 88, "speed_km_per_s": 6.8, "lifetime_ps": 19, "percent_of_heat": 1.1}, {"branch": 1, "at": "q = (0, 0, 1/11)", "equivalent_wavevectors": 2, "frequency_cm-1": 25, "speed_km_per_s": 3.6, "lifetime_ps": 210, "percent_of_heat": 1.0}, {"branch": 3, "at": "q = (1/15, 1/9, 0)", "equivalent_wavevectors": 4, "frequency_cm-1": 71, "speed_km_per_s": 6.8, "lifetime_ps": 30, "percent_of_heat": 1.0}, {"branch": 2, "at": "q = (1/15, 1/9, 1/11)", "equivalent_wavevectors": 8, "frequency_cm-1": 52, "speed_km_per_s": 4.2, "lifetime_ps": 42, "percent_of_heat": 0.9}], "heat_capacity_weighted_anharmonic_linewidth_percent_of_frequency": 1.2, "cubic_forces_at_classical_thermal_displacements_percent_of_harmonic": 20, "four_phonon_percent_of_heat_carrying_phonons_scattering": 14, "tunnelling_percent_of_conductivity": 1}, "structure": {"cell": {"a": 3.095, "b": 4.938, "c": 4.323}, "sites": [["Rh", "2a", 0, 0.2416, 0], ["O", "2a", 0, 0.6102, 0.2333], ["O", "2a", 0, 0.8894, 0.7632], ["H", "2a", 0, 0.7312, 0.0327]], "relaxed_in": "r²SCAN", "starting_structure": "a calculated one from the Alexandria database"}, "ground_state": {"method": "r²SCAN", "program": "dft", "energy_above_hull_meV_per_atom": 0, "magnetic_order": "none"}, "notes_on_the_results": {"notes": ["The conductivity would be 20% higher without four-phonon scattering, and 2% lower in the relaxation-time approximation.", "Our own correction for the longest sound waves, which phono3py's mesh samples poorly, gives 7% of the conductivity.", "By the fitted force constants, the lowest optical mode at Γ is 204 cm⁻¹, moving the atoms mostly along a, with 92% of its kinetic energy on Rh; and the lowest mode of the waves that double the cell, at q = (0, 1/2, 0), is 123 cm⁻¹, moving the atoms mostly along a, with 79% of its kinetic energy on Rh and 21% on O (15% on O2). A mode can be low because its atoms are heavy, so these shares needn't show which atom is held most loosely.", "A separate calculation of its harmonic spectrum, by frozen waves, found no imaginary mode at its own wavevectors."]}, "run_times": {"this_property": ["Drawing of randomly displaced supercells: 2 s on 4 vCPUs (AMD EPYC).", "r²SCAN single point, 40 runs: from 4 s (40 atoms, 24 k-points) to 28 s (40 atoms, 48 k-points) on 16 vCPUs, summing to 7.2 min.", "r²SCAN single point, 142 runs: from 6 s (24 atoms, 3×3×3 k-mesh) to 33 s (40 atoms, 18 k-points) on 4 vCPUs, summing to 38 min.", "r²SCAN DFPT permittivity and Born charges with their ground state (8 atoms, 210 k-points, further k-points of its own for the field's response): 7 s on 16 vCPUs (Intel Xeon).", "phono3py and FourPhonon, phonon Boltzmann transport with three-phonon scattering and randomly sampled four-phonon processes, after a fit of force constants to given forces (8 atoms, 1,485 three-phonon q-points): 4.7 min on 16 vCPUs (AMD EPYC).", "Together these used 5.7 vCPU-hours."]}}